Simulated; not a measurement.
{"formula": "La2MgAg3Ga4", "space_group": "P-4m2", "property": "Bader charges", "method": {"name": "r²SCAN, with Bader's analysis of the density", "program": "our DFT code", "known_error": "In our tests on over 100 crystals, our DFT code's and VASP's mean charges of an element differed by 0.01 e in the median, and by about 0.3 e at most, in perchlorates, where our DFT code's match a calculation with all the electrons."}, "notes": ["Sites are numbered by element in the order of the structure's list, and are given only where an element's atoms differ by 0.05 e or more.", "A Bader charge is not an oxidation state: in a salt it's usually smaller, and in an alloy it also counts how the atoms share the space.", "Our own script averages the atoms' charges, and gives any maximum of the density on a bond between two like atoms of a non-metal or metalloid to those atoms.", "Electrons between the atoms, as in an electride, count as an atom's unless the density has a maximum there."], "values": {"mean_charges_e": {"La": 1.53, "Mg": 1.46, "Ag": -0.84, "Ga": -0.5}, "charges_of_unlike_sites_e": {"Ag1": -0.89, "Ag2": -0.82, "Ga1": -0.03, "Ga2": -0.02, "Ga3": -0.97}, "mean_basin_volumes_Å3": {"La": 23.9, "Mg": 7.2, "Ag": 23.8, "Ga": 22.2}}, "structure": {"cell": {"a": 4.41, "c": 11.064}, "sites": [["La", "2g", 0, 0.5, 0.2564], ["Mg", "1a", 0, 0, 0], ["Ag", "1b", 0.5, 0.5, 0], ["Ag", "2g", 0, 0.5, 0.6276], ["Ga", "1c", 0.5, 0.5, 0.5], ["Ga", "1d", 0, 0, 0.5], ["Ga", "2g", 0, 0.5, 0.8575]], "relaxed_in": "r²SCAN", "starting_structure": "a calculated one from the Alexandria database"}, "ground_state": {"method": "r²SCAN", "program": "our DFT code", "energy_above_hull_meV_per_atom": 104, "magnetic_order": "none"}, "run_times": {"this_property": ["Our DFT code, r²SCAN single point with Bader charges (10 atoms, 384 k-points): 54 s on 4 vCPUs (AMD EPYC)."]}}